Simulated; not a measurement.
{"formula": "CsRb3Au4", "space_group": "R-3m", "property": "relaxed structure and formation energy", "method": {"name": "r²SCAN", "program": "our DFT code", "known_error": "On alloys and other crystals with few anions or none in our tests, it missed measured formation enthalpies by 0.05 eV per atom and volumes by 1.5% on average. Its competing phases and elements may have used any of our builds. Put on one zero, their energies agreed within 0.13 meV per atom in nine of ten, but about one magnetic run in fifty ended in another state."}, "notes": ["A learned potential took the relaxation's first steps, and DFT finished it. No distortion of lower symmetry was looked for, except any that an order of spins or orbitals brings, so the crystal may be unstable against one.", "The values with spin–orbit coupling rest on a further run, with no atom moved. All the others leave it out. In our tests on six compounds, our DFT code and VASP differed by 0.01 eV per atom on average in the coupling's effect on the formation energy.", "The hull is built from a list of measured and predicted phases of these elements, in the same method. Most of those were relaxed by a learned potential and then loosely by DFT, which in a few left the potential's cell as it was.", "In our tests the cohesive energies of 22 transition metals missed by 0.4 eV per atom on average, and a compound carries its elements' errors in proportion.", "A label such as Rb1 counts that element's sites, in the structure's order.", "The formation energy is relative to bcc Cs, bcc Rb and fcc Au.", "Our list of phases has no other structure of this formula, so none was compared.", "In an intermetallic compound, boride, carbide or silicide of a transition metal, the gap in r²SCAN can be too wide as well as too narrow."], "structure": {"cell": {"a": 5.859, "c": 28.746}, "sites": [["Cs", "3a", 0, 0, 0], ["Rb", "3b", 0, 0, 0.5], ["Rb", "6c", 0, 0, 0.2497], ["Au", "6c", 0, 0, 0.1271], ["Au", "6c", 0, 0, 0.3775]], "relaxed_in": "r²SCAN", "before_relaxation": {"source": "a calculated one from the Alexandria database", "space_group": "R-3m", "cell": {"a": 5.979, "c": 29.296}, "sites": [["Cs", "3a", 0, 0, 0], ["Rb", "3b", 0, 0, 0.5], ["Rb", "6c", 0, 0, 0.2492], ["Au", "6c", 0, 0, 0.1268], ["Au", "6c", 0, 0, 0.3773]]}}, "values": {"formation_energy_eV_per_atom": -0.313, "energy_above_hull_meV_per_atom": 24, "cohesive_energy_eV_per_atom": 2.39, "band_gap_eV": 0.75, "gap_is_direct": false, "least_direct_gap_eV": 1.89, "density_g_per_cm3": 6.86, "volume_Å3_per_atom": 35.61, "magnetic_order": "none", "formation_energy_with_spin_orbit_eV_per_atom": -0.251, "band_gap_with_spin_orbit_eV": 0.71, "least_direct_gap_with_spin_orbit_eV": 1.42, "dimensions_of_bonding": 3, "is_polar": false, "nearest_neighbours_Å": {"Rb–Au": 3.52, "Cs–Au": 3.61}, "neighbours": {"Cs": "8 Au (6 at 3.61 and 2 at 3.65 Å) and 6 Rb at 4.15 Å", "Rb1": "8 Au (2 at 3.52 and 6 at 3.57 Å) and 6 Rb at 4.14 Å", "Rb2": "8 Au at 3.52 to 3.67 Å, 3 Rb at 4.14 Å and 3 Cs at 4.15 Å", "Au1": "7 Rb (1 at 3.52, 3 at 3.57 and 3 at 3.61 Å) and 1 Cs at 3.65 Å", "Au2": "5 Rb (1 at 3.52, 3 at 3.57 and 1 at 3.67 Å) and 3 Cs at 3.61 Å"}, "lowest_mixture_of_other_formulas": [{"formula": "RbAu", "space_group": "Cmcm", "share_of_atoms": 0.75, "formation_energy_eV_per_atom": -0.326, "structure_is_from": "Alexandria"}, {"formula": "CsAu", "space_group": "Cmcm", "share_of_atoms": 0.25, "formation_energy_eV_per_atom": -0.366, "structure_is_from": "Alexandria"}], "energy_above_that_mixture_meV_per_atom": 24}, "notes_on_the_results": {"notes": ["The RbAu in the mixture lies 24 meV per atom below a measured form, which is in space group Pm-3m (COD 1517938).", "The CsAu in the mixture lies 6 meV per atom below a measured form, which is in space group Pm-3m (COD 1517937).", "The relaxed crystal is itself among the listed phases, one from Alexandria.", "No moments survive from a start with parallel spins.", "The band gap is indirect, from Γ to the zone-boundary point k = (0, 0.5, 1). The least direct gap lies at Γ. Here k is in the reciprocal axes of the conventional cell."]}, "run_times": {"relaxation_and_ground_state": ["The learned potential PET-MAD, first guess at the structure, which DFT may not use (8 atoms): 9 s on 4 vCPUs (AMD EPYC).", "Our DFT code, r²SCAN single point, 3 runs (8 atoms): from 9 s (32 k-points, spin-polarised) to 13 s (200 k-points) on 4 vCPUs (Intel Xeon), summing to 31 s.", "Our DFT code, r²SCAN relaxation, 2 runs (8 atoms, 64 k-points, 4 steps): 11 to 18 s each on 4 vCPUs (Intel Xeon).", "Our DFT code, r²SCAN relaxation (8 atoms, 196 k-points, 3 steps): 11 s on 16 vCPUs (Intel Xeon).", "Our DFT code, r²SCAN single point with band energies, 2 runs (8 atoms, 108 k-points): 14 s (bands at 8 k-points) and 24 s (bands at 69 k-points) on 4 vCPUs (Intel Xeon).", "Our DFT code, r²SCAN+SOC single point with band energies (8 atoms, 49 k-points, bands at 10 k-points): 12 s on 16 vCPUs (Intel Xeon).", "Together these used 13 vCPU-minutes."]}}